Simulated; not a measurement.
{"material": "amorphous Si₀.₈Mg₀.₂O₁.₈ on InGaP₂", "family": "amorphous insulators on silicon, germanium and other cubic channels", "design": {"channel": "InGaP2", "host": "Si", "guest": "Mg", "share": 0.2, "nitrogen": 0}, "what": "one periodic stack of amorphous Si₀.₈Mg₀.₂O₁.₈ and InGaP₂(001), with two interfaces", "formula": "Ga24In24Mg11O111P40Si44", "method": "A stack is periodic, with two abrupt interfaces on InGaP₂(001), and has no native oxide, interlayer, hydrogen or fixed charge. Both of the channel's faces end in Ga and In. The insulator has just enough extra anions to take the electrons of the faces' cut bonds. The channel is an unstrained, ordered cell of eight atoms, and not a random alloy. The insulator was melted and quenched between the faces by the learned potential PET-MAD, with every mass set to 25 u, under restraints that keep the channel whole, its back bonds free of anions, the anions apart and the film unpolarised. Then r²SCAN relaxed it for up to about eight steps at one k-point, with the channel's inner planes held, and lined up the two sides by the potentials at their atoms. The insulator's edges are medians over 6 cells of the glass alone, which PET-MAD quenched and r²SCAN relaxed. They are from PBE0 with 1/ε∞ of exact exchange, in one snapshot of PET-MAD's zero-point and 300 K vibrations. The channel's edges are HSE06's at r²SCAN's lattice, with the valence edge raised as spin–orbit coupling raises r²SCAN's. The code is our DFT code, but for the channel's lattice and spin–orbit shift and the glass's ε∞, which are VASP's.", "check_against_measurements": {"summary": "This method failed its check, against internal photoemission from one group on 12 channels and photoemission from seven groups on silicon. Between channels, a change in the insulator's conduction edge over the channel's valence edge was 0.68 eV off (root mean square), where 0.5 was allowed and predicting no change gives 0.70. A change of insulator was 0.69 eV off for electrons, against 0.64, and 0.87 for holes, against 0.92. Without silica, both were about twice as far off as predicting no change. Against internal photoemission, the conduction edges of insulators other than silica lay 0.5 eV too low on silicon, on average, and 0.5 eV too high on germanium. Barriers for holes were 0.7 eV too high on average, and Al₂O₃'s and HfO₂'s on silicon 0.9 to 2.3 eV too high. Nine of the alloy channels weren't compared, SiGe among them. The channel's gap, which the barrier for electrons subtracts, is unchecked, as are the density, the permittivity and the bonds.", "properties": {}}, "caveats": ["The potential feels no long-range field, and it sets where the ions near the interface end up, and so the interface's dipole. Melting eight pairs again in r²SCAN moved their mean barriers by up to 0.7 eV, and the standard errors leave that out.", "A stack has a gap if r²SCAN gives it over 0.3 eV at its one k-point. The others are averaged in, and the mean is unsound if they are the majority.", "By our own rule, a cell is partly crystallised if its cations' strongest Bragg peak is over half a perfect crystal's. Glassy ones have 0.15 to 0.4 of it, and some lie between.", "The hybrid's gaps of these glasses can miss those of real films by about 2 eV either way. Silica's is 9.9 eV against a measured 8.9 (Afanas'ev and Stesmans, 2000)."], "this_stack": {"electron_barrier_ev": 2.891, "hole_barrier_ev": 4.075, "r2scan_gap_at_one_k_point_ev": 2.118}, "mean_of_all_stacks": {"electron_barrier_ev": 3.381, "hole_barrier_ev": 3.585, "percent_with_a_gap": 100.0}, "partly_crystallised": false, "strongest_bragg_peak_of_the_cations": 0.234, "mean_atom_of_the_channel_faces": {"bonds_to_insulator_anions": 2.062, "bonds_to_insulator_cations": 0.438, "bonds_along_the_face": 0.0, "share_with_under_four_bonds": 0.062}, "largest_force_left_ev_angstrom": 0.148, "quench_ps": 13.8, "structure_from_learned_potential": {"lattice_angstrom": [[11.355, 0.0, 0.0], [0.0, 11.355, 0.0], [0.0, 0.0, 33.811]], "sites_fractional": [["Ga", 0.0019, 0.9913, 0.4074], ["In", 0.2355, 0.242, 0.4164], ["Ga", 0.0128, 0.5305, 0.4057], ["In", 0.2556, 0.7156, 0.4392], ["Ga", 0.5141, 0.0157, 0.4157], ["In", 0.7554, 0.2576, 0.4309], ["Ga", 0.5018, 0.506, 0.4129], ["In", 0.7397, 0.725, 0.4232], ["P", 0.1214, 0.3807, 0.3734], ["P", 0.3904, 0.1362, 0.3773], ["P", 0.1399, 0.8674, 0.3807], ["P", 0.3775, 0.6349, 0.3791], ["P", 0.6175, 0.3625, 0.3804], ["P", 0.8858, 0.1394, 0.3802], ["P", 0.6201, 0.8723, 0.3803], ["P", 0.8762, 0.641, 0.3715], ["Ga", 0.002, 0.2545, 0.335], ["In", 0.254, 0.0019, 0.3363], ["Ga", 0.0083, 0.7605, 0.3361], ["In", 0.2568, 0.5071, 0.3344], ["Ga", 0.5034, 0.253, 0.3348], ["In", 0.7523, 0.0016, 0.3376], ["Ga", 0.5008, 0.753, 0.3372], ["In", 0.7462, 0.4968, 0.3365], ["P", 0.1144, 0.125, 0.2938], ["P", 0.3856, 0.375, 0.2938], ["P", 0.1144, 0.625, 0.2938], ["P", 0.3856, 0.875, 0.2938], ["P", 0.6144, 0.125, 0.2938], ["P", 0.8856, 0.375, 0.2938], ["P", 0.6144, 0.625, 0.2938], ["P", 0.8856, 0.875, 0.2938], ["Ga", 0.0, 0.0, 0.2519], ["In", 0.25, 0.25, 0.2519], ["Ga", 0.0, 0.5, 0.2519], ["In", 0.25, 0.75, 0.2519], ["Ga", 0.5, 0.0, 0.2519], ["In", 0.75, 0.25, 0.2519], ["Ga", 0.5, 0.5, 0.2519], ["In", 0.75, 0.75, 0.2519], ["P", 0.1144, 0.375, 0.2099], ["P", 0.3856, 0.125, 0.2099], ["P", 0.1144, 0.875, 0.2099], ["P", 0.3856, 0.625, 0.2099], ["P", 0.6144, 0.375, 0.2099], ["P", 0.8856, 0.125, 0.2099], ["P", 0.6144, 0.875, 0.2099], ["P", 0.8856, 0.625, 0.2099], ["Ga", 0.0, 0.25, 0.1679], ["In", 0.25, 0.0, 0.1679], ["Ga", 0.0, 0.75, 0.1679], ["In", 0.25, 0.5, 0.1679], ["Ga", 0.5, 0.25, 0.1679], ["In", 0.75, 0.0, 0.1679], ["Ga", 0.5, 0.75, 0.1679], ["In", 0.75, 0.5, 0.1679], ["P", 0.1144, 0.125, 0.1259], ["P", 0.3856, 0.375, 0.1259], ["P", 0.1144, 0.625, 0.1259], ["P", 0.3856, 0.875, 0.1259], ["P", 0.6144, 0.125, 0.1259], ["P", 0.8856, 0.375, 0.1259], ["P", 0.6144, 0.625, 0.1259], ["P", 0.8856, 0.875, 0.1259], ["Ga", 0.9994, 0.0034, 0.0849], ["In", 0.2489, 0.2514, 0.0835], ["Ga", 0.001, 0.5052, 0.0846], ["In", 0.2492, 0.7493, 0.0832], ["Ga", 0.4983, 0.0017, 0.0847], ["In", 0.7471, 0.2499, 0.0837], ["Ga", 0.5018, 0.4954, 0.0843], ["In", 0.7504, 0.7502, 0.0856], ["P", 0.1282, 0.3953, 0.043], ["P", 0.3826, 0.1206, 0.042], ["P", 0.114, 0.8818, 0.0431], ["P", 0.3835, 0.6149, 0.0437], ["P", 0.6097, 0.3682, 0.0409], ["P", 0.8827, 0.1233, 0.042], ["P", 0.6216, 0.883, 0.0441], ["P", 0.8852, 0.629, 0.0439], ["Ga", 0.9946, 0.2747, 0.0128], ["In", 0.2467, 0.0016, 0.9996], ["Ga", 0.9898, 0.7642, 0.0028], ["In", 0.2836, 0.4815, 0.992], ["Ga", 0.4844, 0.249, 0.9973], ["In", 0.7675, 0.9789, 0.9973], ["Ga", 0.5202, 0.7327, 0.0122], ["In", 0.751, 0.4992, 0.0051], ["Si", 0.6201, 0.49, 0.5586], ["O", 0.496, 0.498, 0.6759], ["Si", 0.2409, 0.4542, 0.823], ["O", 0.1055, 0.3471, 0.6871], ["O", 0.8173, 0.2331, 0.5683], ["O", 0.2244, 0.8013, 0.9357], ["O", 0.8478, 0.2223, 0.7082], ["O", 0.0883, 0.6614, 0.9786], ["Si", 0.2435, 0.818, 0.5366], ["Si", 0.916, 0.4084, 0.4834], ["O", 0.034, 0.3445, 0.5016], ["Mg", 0.021, 0.7811, 0.8655], ["Si", 0.0143, 0.8442, 0.6985], ["Si", 0.7364, 0.7205, 0.8763], ["Si", 0.592, 0.3787, 0.7811], ["O", 0.0743, 0.9485, 0.6732], ["O", 0.514, 0.5685, 0.9158], ["Si", 0.7848, 0.1619, 0.6712], ["Si", 0.8637, 0.7937, 0.5954], ["Si", 0.9871, 0.2355, 0.7909], ["O", 0.1098, 0.1956, 0.7705], ["O", 0.722, 0.7123, 0.4854], ["Si", 0.9099, 0.8994, 0.4895], ["O", 0.6382, 0.1692, 0.8921], ["O", 0.0738, 0.6597, 0.4298], ["O", 0.7435, 0.0298, 0.6801], ["O", 0.4836, 0.092, 0.6594], ["O", 0.0762, 0.6602, 0.8981], ["Si", 0.771, 0.2088, 0.8833], ["O", 0.855, 0.7969, 0.8792], ["O", 0.1721, 0.9765, 0.7882], ["O", 0.8739, 0.8435, 0.6926], ["Si", 0.6759, 0.2238, 0.5578], ["Si", 0.1436, 0.2506, 0.495], ["O", 0.0403, 0.2406, 0.9619], ["Si", 0.9354, 0.3141, 0.9413], ["O", 0.9191, 0.9021, 0.442], ["O", 0.0278, 0.1085, 0.5794], ["O", 0.805, 0.711, 0.5629], ["O", 0.9235, 0.9108, 0.578], ["O", 0.6113, 0.4937, 0.6069], ["Si", 0.1991, 0.9256, 0.9121], ["O", 0.3385, 0.1374, 0.7786], ["O", 0.8828, 0.3837, 0.9807], ["O", 0.4771, 0.7657, 0.9616], ["Si", 0.7592, 0.8931, 0.6702], ["O", 0.6903, 0.657, 0.7243], ["Si", 0.0344, 0.9752, 0.5582], ["Si", 0.2086, 0.0009, 0.6742], ["Si", 0.9964, 0.6343, 0.6537], ["O", 0.9555, 0.9345, 0.8173], ["O", 0.6684, 0.7442, 0.9173], ["O", 0.8432, 0.0965, 0.8637], ["Mg", 0.4695, 0.9309, 0.6805], ["Si", 0.012, 0.4027, 0.8593], ["Si", 0.4234, 0.9994, 0.867], ["O", 0.1407, 0.4562, 0.8582], ["O", 0.6133, 0.3501, 0.5491], ["Si", 0.3861, 0.2209, 0.8148], ["O", 0.5117, 0.4598, 0.752], ["Si", 0.2106, 0.0945, 0.7636], ["Si", 0.5672, 0.6719, 0.9408], ["Si", 0.8171, 0.5871, 0.7195], ["O", 0.6055, 0.8345, 0.768], ["O", 0.1618, 0.4836, 0.7834], ["O", 0.3466, 0.3414, 0.7129], ["O", 0.3998, 0.9649, 0.4501], ["O", 0.8735, 0.6054, 0.675], ["O", 0.2558, 0.5666, 0.9384], ["O", 0.6429, 0.0846, 0.4469], ["Si", 0.3109, 0.4622, 0.4866], ["Si", 0.4179, 0.4652, 0.7152], ["Si", 0.8142, 0.6548, 0.5177], ["O", 0.0091, 0.9815, 0.5112], ["O", 0.4386, 0.4797, 0.4654], ["O", 0.9721, 0.3971, 0.9049], ["Si", 0.4909, 0.457, 0.6306], ["O", 0.6209, 0.5906, 0.4327], ["Si", 0.8503, 0.0311, 0.8205], ["Mg", 0.0607, 0.6516, 0.4873], ["Mg", 0.191, 0.4224, 0.7297], ["O", 0.4684, 0.3128, 0.6316], ["O", 0.5663, 0.9297, 0.5014], ["O", 0.6043, 0.1599, 0.5935], ["O", 0.9237, 0.3416, 0.767], ["O", 0.1775, 0.7796, 0.4965], ["O", 0.5705, 0.1415, 0.9686], ["O", 0.2585, 0.3311, 0.4742], ["O", 0.7865, 0.9632, 0.4998], ["O", 0.3816, 0.344, 0.9737], ["O", 0.6763, 0.4675, 0.8075], ["O", 0.919, 0.4879, 0.8335], ["Si", 0.6188, 0.8768, 0.8134], ["O", 0.5086, 0.2898, 0.8061], ["Si", 0.5963, 0.7627, 0.7267], ["O", 0.4315, 0.7474, 0.4754], ["O", 0.9252, 0.4291, 0.4362], ["O", 0.9675, 0.7207, 0.6172], ["O", 0.063, 0.9237, 0.897], ["O", 0.2264, 0.0317, 0.9429], ["O", 0.2185, 0.5602, 0.4741], ["O", 0.1208, 0.166, 0.4563], ["Si", 0.5534, 0.194, 0.6371], ["O", 0.751, 0.5776, 0.8716], ["O", 0.0823, 0.7541, 0.8107], ["O", 0.308, 0.5588, 0.7173], ["O", 0.7707, 0.3336, 0.86], ["O", 0.6326, 0.6269, 0.9836], ["Mg", 0.0255, 0.5937, 0.7917], ["O", 0.8994, 0.8683, 0.9743], ["O", 0.8014, 0.3228, 0.4857], ["O", 0.7636, 0.8448, 0.6255], ["O", 0.3156, 0.4682, 0.5351], ["O", 0.4995, 0.9997, 0.908], ["O", 0.3527, 0.9045, 0.5265], ["O", 0.6341, 0.8506, 0.689], ["O", 0.9178, 0.5468, 0.5033], ["O", 0.9266, 0.7621, 0.5042], ["O", 0.0099, 0.2761, 0.8364], ["Si", 0.9269, 0.203, 0.5973], ["O", 0.5076, 0.5778, 0.5438], ["Si", 0.7733, 0.4681, 0.8425], ["O", 0.2243, 0.077, 0.716], ["O", 0.0343, 0.8634, 0.7445], ["O", 0.6586, 0.7644, 0.8389], ["Si", 0.6635, 0.0289, 0.492], ["Si", 0.3695, 0.5736, 0.5618], ["Si", 0.0641, 0.881, 0.7905], ["O", 0.2304, 0.0982, 0.6405], ["O", 0.2992, 0.8896, 0.6772], ["O", 0.1553, 0.8991, 0.565], ["O", 0.7252, 0.9999, 0.9378], ["O", 0.9967, 0.3191, 0.6117], ["O", 0.6552, 0.1413, 0.5202], ["O", 0.2969, 0.9369, 0.8758], ["Mg", 0.302, 0.7224, 0.7007], ["O", 0.3431, 0.5363, 0.8382], ["O", 0.782, 0.4489, 0.717], ["O", 0.4984, 0.9312, 0.8322], ["O", 0.8899, 0.1309, 0.7893], ["O", 0.6866, 0.2911, 0.7597], ["Mg", 0.5589, 0.629, 0.4858], ["O", 0.7225, 0.9766, 0.8125], ["O", 0.9096, 0.6178, 0.7527], ["Mg", 0.8897, 0.9232, 0.918], ["O", 0.4027, 0.1343, 0.8523], ["Mg", 0.3662, 0.5483, 0.8934], ["O", 0.72, 0.5418, 0.5311], ["Si", 0.1553, 0.6726, 0.936], ["Si", 0.8092, 0.3264, 0.7379], ["Si", 0.0979, 0.3809, 0.6411], ["O", 0.2186, 0.3318, 0.6218], ["Mg", 0.1943, 0.1883, 0.5898], ["O", 0.1943, 0.1973, 0.5341], ["Mg", 0.2905, 0.2456, 0.6687], ["O", 0.4603, 0.761, 0.7147], ["O", 0.0768, 0.7181, 0.6848], ["Si", 0.605, 0.0766, 0.9277], ["O", 0.386, 0.5288, 0.6072], ["O", 0.8339, 0.2267, 0.9256], ["Si", 0.4365, 0.8856, 0.4879], ["O", 0.8767, 0.14, 0.6359], ["O", 0.2977, 0.6979, 0.5593], ["O", 0.0731, 0.5243, 0.6387], ["O", 0.6704, 0.2403, 0.6608], ["O", 0.284, 0.3167, 0.8209]]}, "structure_after_r2scan": {"lattice_angstrom": [[11.355, 0.0, 0.0], [0.0, 11.355, 0.0], [0.0, 0.0, 33.811]], "sites_fractional": [["Ga", 0.023, 0.0153, 0.4164], ["In", 0.2362, 0.2392, 0.413], ["Ga", 0.0102, 0.5271, 0.4052], ["In", 0.2478, 0.7112, 0.4367], ["Ga", 0.5106, 0.008, 0.4149], ["In", 0.7511, 0.2494, 0.429], ["Ga", 0.4952, 0.4974, 0.4105], ["In", 0.7347, 0.7147, 0.4235], ["P", 0.1199, 0.3794, 0.3725], ["P", 0.3925, 0.1328, 0.3764], ["P", 0.1392, 0.8737, 0.3833], ["P", 0.3753, 0.6328, 0.3781], ["P", 0.6155, 0.3576, 0.3793], ["P", 0.889, 0.137, 0.3811], ["P", 0.6195, 0.8667, 0.3802], ["P", 0.8748, 0.6401, 0.3713], ["Ga", 0.9992, 0.2522, 0.3348], ["In", 0.2523, 0.9986, 0.3364], ["Ga", 0.009, 0.7645, 0.3378], ["In", 0.2558, 0.5063, 0.3335], ["Ga", 0.5029, 0.2516, 0.3336], ["In", 0.7544, 0.0007, 0.3388], ["Ga", 0.4997, 0.7508, 0.3366], ["In", 0.7447, 0.4951, 0.3365], ["P", 0.1144, 0.125, 0.2938], ["P", 0.3856, 0.375, 0.2938], ["P", 0.1144, 0.625, 0.2938], ["P", 0.3856, 0.875, 0.2938], ["P", 0.6144, 0.125, 0.2938], ["P", 0.8856, 0.375, 0.2938], ["P", 0.6144, 0.625, 0.2938], ["P", 0.8856, 0.875, 0.2938], ["Ga", 0.0, 0.0, 0.2519], ["In", 0.25, 0.25, 0.2519], ["Ga", 0.0, 0.5, 0.2519], ["In", 0.25, 0.75, 0.2519], ["Ga", 0.5, 0.0, 0.2519], ["In", 0.75, 0.25, 0.2519], ["Ga", 0.5, 0.5, 0.2519], ["In", 0.75, 0.75, 0.2519], ["P", 0.1144, 0.375, 0.2099], ["P", 0.3856, 0.125, 0.2099], ["P", 0.1144, 0.875, 0.2099], ["P", 0.3856, 0.625, 0.2099], ["P", 0.6144, 0.375, 0.2099], ["P", 0.8856, 0.125, 0.2099], ["P", 0.6144, 0.875, 0.2099], ["P", 0.8856, 0.625, 0.2099], ["Ga", 0.0, 0.25, 0.1679], ["In", 0.25, 0.0, 0.1679], ["Ga", 0.0, 0.75, 0.1679], ["In", 0.25, 0.5, 0.1679], ["Ga", 0.5, 0.25, 0.1679], ["In", 0.75, 0.0, 0.1679], ["Ga", 0.5, 0.75, 0.1679], ["In", 0.75, 0.5, 0.1679], ["P", 0.1144, 0.125, 0.1259], ["P", 0.3856, 0.375, 0.1259], ["P", 0.1144, 0.625, 0.1259], ["P", 0.3856, 0.875, 0.1259], ["P", 0.6144, 0.125, 0.1259], ["P", 0.8856, 0.375, 0.1259], ["P", 0.6144, 0.625, 0.1259], ["P", 0.8856, 0.875, 0.1259], ["Ga", 0.9982, 0.0037, 0.0852], ["In", 0.2488, 0.2511, 0.0833], ["Ga", 0.0017, 0.5035, 0.0842], ["In", 0.2505, 0.7472, 0.0831], ["Ga", 0.4999, 0.9994, 0.0847], ["In", 0.7478, 0.2493, 0.0834], ["Ga", 0.502, 0.4946, 0.0839], ["In", 0.7524, 0.7477, 0.0848], ["P", 0.1267, 0.3927, 0.0415], ["P", 0.3837, 0.1184, 0.042], ["P", 0.1115, 0.8802, 0.0442], ["P", 0.3815, 0.6105, 0.0423], ["P", 0.61, 0.3664, 0.0399], ["P", 0.8811, 0.1204, 0.041], ["P", 0.6215, 0.8799, 0.0432], ["P", 0.8856, 0.6243, 0.0418], ["Ga", 0.9924, 0.271, 0.0115], ["In", 0.246, 0.9982, 0.001], ["Ga", 0.9912, 0.7638, 0.0025], ["In", 0.2843, 0.4732, 0.9901], ["Ga", 0.4868, 0.2434, 0.9971], ["In", 0.766, 0.976, 0.9959], ["Ga", 0.5199, 0.7292, 0.0117], ["In", 0.7501, 0.4951, 0.0021], ["Si", 0.6196, 0.4751, 0.5576], ["O", 0.4914, 0.4816, 0.6733], ["Si", 0.2376, 0.4536, 0.8199], ["O", 0.1103, 0.3379, 0.6822], ["O", 0.8177, 0.2241, 0.5628], ["O", 0.2288, 0.7626, 0.9178], ["O", 0.8538, 0.232, 0.702], ["O", 0.1053, 0.6748, 0.9796], ["Si", 0.2436, 0.807, 0.5366], ["Si", 0.9113, 0.3993, 0.4821], ["O", 0.0256, 0.3238, 0.4989], ["Mg", 0.0131, 0.7577, 0.8674], ["Si", 0.018, 0.8273, 0.6984], ["Si", 0.7273, 0.7146, 0.8732], ["Si", 0.5918, 0.3659, 0.7777], ["O", 0.0685, 0.9356, 0.6725], ["O", 0.4971, 0.5679, 0.9163], ["Si", 0.7848, 0.1543, 0.6702], ["Si", 0.8611, 0.7895, 0.5956], ["Si", 0.9837, 0.2299, 0.7876], ["O", 0.1064, 0.1904, 0.7671], ["O", 0.7155, 0.6913, 0.4858], ["Si", 0.9108, 0.8919, 0.4888], ["O", 0.6368, 0.1662, 0.8921], ["O", 0.0674, 0.6593, 0.4288], ["O", 0.7715, 0.0223, 0.6859], ["O", 0.4827, 0.067, 0.6527], ["O", 0.0383, 0.6354, 0.9039], ["Si", 0.7694, 0.199, 0.8806], ["O", 0.8469, 0.7895, 0.8766], ["O", 0.1614, 0.9726, 0.7896], ["O", 0.8764, 0.8241, 0.6955], ["Si", 0.6753, 0.2134, 0.5546], ["Si", 0.1346, 0.2311, 0.4916], ["O", 0.0424, 0.2329, 0.9612], ["Si", 0.9369, 0.3013, 0.939], ["O", 0.9305, 0.9082, 0.4423], ["O", 0.0263, 0.1012, 0.5788], ["O", 0.799, 0.7131, 0.5621], ["O", 0.9238, 0.905, 0.5784], ["O", 0.6076, 0.4723, 0.6056], ["Si", 0.1995, 0.9017, 0.9076], ["O", 0.332, 0.1299, 0.7779], ["O", 0.8779, 0.3721, 0.9772], ["O", 0.4735, 0.7662, 0.9616], ["Si", 0.7673, 0.8872, 0.6733], ["O", 0.6894, 0.6561, 0.721], ["Si", 0.035, 0.9667, 0.5583], ["Si", 0.2029, 0.9895, 0.6733], ["Si", 0.9955, 0.6237, 0.6509], ["O", 0.9408, 0.924, 0.8099], ["O", 0.6565, 0.7387, 0.9135], ["O", 0.8298, 0.0872, 0.8572], ["Mg", 0.4648, 0.9122, 0.6745], ["Si", 0.008, 0.395, 0.8568], ["Si", 0.4205, 0.9985, 0.8654], ["O", 0.1347, 0.4531, 0.8543], ["O", 0.6102, 0.3378, 0.5448], ["Si", 0.3832, 0.2162, 0.8127], ["O", 0.5097, 0.447, 0.7493], ["Si", 0.2046, 0.0851, 0.7631], ["Si", 0.5586, 0.67, 0.9397], ["Si", 0.8148, 0.5844, 0.7174], ["O", 0.579, 0.82, 0.766], ["O", 0.1581, 0.4803, 0.7802], ["O", 0.3406, 0.33, 0.7108], ["O", 0.3948, 0.9585, 0.4492], ["O", 0.8743, 0.593, 0.6729], ["O", 0.2372, 0.5417, 0.9355], ["O", 0.6415, 0.0748, 0.4454], ["Si", 0.301, 0.4498, 0.4834], ["Si", 0.4144, 0.4521, 0.713], ["Si", 0.8116, 0.6446, 0.5185], ["O", 0.0085, 0.9732, 0.5116], ["O", 0.4287, 0.4657, 0.4621], ["O", 0.9731, 0.384, 0.9025], ["Si", 0.4859, 0.4376, 0.6285], ["O", 0.6125, 0.5834, 0.4309], ["Si", 0.8398, 0.0239, 0.8138], ["Mg", 0.0572, 0.642, 0.4862], ["Mg", 0.1872, 0.4145, 0.7272], ["O", 0.4621, 0.2941, 0.6301], ["O", 0.5653, 0.9143, 0.4979], ["O", 0.6093, 0.1539, 0.5919], ["O", 0.9234, 0.3387, 0.7639], ["O", 0.1749, 0.7661, 0.4975], ["O", 0.5716, 0.1342, 0.9681], ["O", 0.2475, 0.3161, 0.4721], ["O", 0.7843, 0.9508, 0.4984], ["O", 0.3811, 0.3339, 0.9731], ["O", 0.6746, 0.4549, 0.8045], ["O", 0.9134, 0.4807, 0.8317], ["Si", 0.6091, 0.8712, 0.8096], ["O", 0.5092, 0.2761, 0.8023], ["Si", 0.5909, 0.757, 0.7233], ["O", 0.4233, 0.7379, 0.4732], ["O", 0.9246, 0.4236, 0.4354], ["O", 0.9653, 0.7117, 0.6151], ["O", 0.0608, 0.9055, 0.8948], ["O", 0.2262, 0.99, 0.9438], ["O", 0.2083, 0.5458, 0.4698], ["O", 0.1132, 0.1475, 0.451], ["Si", 0.55, 0.1768, 0.6349], ["O", 0.7407, 0.5712, 0.8682], ["O", 0.0751, 0.7453, 0.813], ["O", 0.3072, 0.5484, 0.7152], ["O", 0.7676, 0.3268, 0.8589], ["O", 0.6292, 0.6237, 0.9813], ["Mg", 0.0208, 0.5875, 0.7899], ["O", 0.8979, 0.8637, 0.9732], ["O", 0.7935, 0.3185, 0.4835], ["O", 0.7681, 0.842, 0.6279], ["O", 0.3091, 0.4597, 0.5317], ["O", 0.4959, 0.9976, 0.9064], ["O", 0.3523, 0.8935, 0.5256], ["O", 0.6371, 0.8561, 0.6904], ["O", 0.9171, 0.5361, 0.5032], ["O", 0.9213, 0.7528, 0.5023], ["O", 0.0061, 0.2693, 0.8332], ["Si", 0.921, 0.1943, 0.5943], ["O", 0.5071, 0.5614, 0.5416], ["Si", 0.7682, 0.4598, 0.8404], ["O", 0.2192, 0.0587, 0.7161], ["O", 0.055, 0.8375, 0.7435], ["O", 0.654, 0.7609, 0.8352], ["Si", 0.6615, 0.0157, 0.4898], ["Si", 0.3682, 0.5596, 0.5596], ["Si", 0.0601, 0.8695, 0.7902], ["O", 0.2225, 0.0896, 0.6403], ["O", 0.2928, 0.8776, 0.6739], ["O", 0.1565, 0.8907, 0.5652], ["O", 0.7222, 0.9913, 0.9358], ["O", 0.9854, 0.3118, 0.61], ["O", 0.6499, 0.1262, 0.5186], ["O", 0.2943, 0.9355, 0.8724], ["Mg", 0.2983, 0.7099, 0.6966], ["O", 0.3338, 0.5422, 0.8355], ["O", 0.7736, 0.4483, 0.7168], ["O", 0.4956, 0.9311, 0.8305], ["O", 0.8855, 0.1267, 0.7844], ["O", 0.6878, 0.2801, 0.756], ["Mg", 0.5489, 0.6185, 0.4833], ["O", 0.7131, 0.9694, 0.8033], ["O", 0.907, 0.6157, 0.7506], ["Mg", 0.8859, 0.9109, 0.9166], ["O", 0.3991, 0.1341, 0.8513], ["Mg", 0.3517, 0.5607, 0.8911], ["O", 0.7294, 0.5294, 0.5362], ["Si", 0.1434, 0.6528, 0.9339], ["Si", 0.8087, 0.3243, 0.7349], ["Si", 0.093, 0.3716, 0.6362], ["O", 0.2106, 0.3198, 0.6157], ["Mg", 0.195, 0.172, 0.5863], ["O", 0.1873, 0.1724, 0.5296], ["Mg", 0.272, 0.2426, 0.6666], ["O", 0.4617, 0.747, 0.7047], ["O", 0.0792, 0.7033, 0.6818], ["Si", 0.6033, 0.0707, 0.9267], ["O", 0.383, 0.5101, 0.6044], ["O", 0.8438, 0.2078, 0.9212], ["Si", 0.4323, 0.8756, 0.486], ["O", 0.8601, 0.1313, 0.6309], ["O", 0.301, 0.6872, 0.5591], ["O", 0.07, 0.5145, 0.6341], ["O", 0.66, 0.2185, 0.6628], ["O", 0.2865, 0.3183, 0.8176]]}, "definitions": "The barrier for holes is the channel's valence edge less the insulator's, and that for electrons is the insulator's conduction edge less the channel's. By our own rule, the glass's valence edge passes over one filled level for every 20 anions, which in oxides usually puts it 0.2 to 0.7 eV under the highest, and with nitrogen can put it further. Its conduction edge passes over up to as many empty levels that are spread over fewer than ten atoms.", "run_times": ["r²SCAN and HSE06 on the channel's crystal in our DFT code (8 atoms): 85 s on 16 vCPUs (Intel Xeon).", "melt, quench and vibrations of the glass with PET-MAD, 6 runs (112 atoms): 4,597 to 8,632 s each on 4 vCPUs (AMD EPYC).", "r²SCAN relaxation of the glass in our DFT code, 6 runs (112 atoms): 106 to 1,488 s each on 16 vCPUs (AMD EPYC, Intel Xeon).", "levels of the glass in our DFT code, once with HSE06 and twice with dielectric-dependent PBE0, 6 runs (112 atoms): 199 to 477 s each on 16 vCPUs (AMD EPYC, Intel Xeon).", "melt and quench of the insulator on the channel with PET-MAD, 10 runs (254 atoms): 724 to 1,937 s each on 16 vCPUs (AMD EPYC, Intel Xeon).", "r²SCAN relaxation of the stack in our DFT code, 10 runs (254 atoms): 180 to 504 s each on 16 vCPUs (AMD EPYC)."]}